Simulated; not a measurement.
{"formula": "Sr6ZnAl", "space_group": "I4/mmm", "property": "relaxed structure and formation energy", "method": {"name": "r²SCAN", "program": "dft", "known_error": "On alloys and other crystals with few anions or none in our tests, it missed measured formation enthalpies by 0.05 eV per atom and volumes by 1.5% on average. Its competing phases and elements may have used any of our builds. Put on one zero, their energies agreed within 0.13 meV per atom in nine of ten, but about one magnetic run in fifty ended in another state."}, "notes": ["A learned potential took the relaxation's first steps, and DFT finished it. No distortion of lower symmetry was looked for, except any that an order of spins or orbitals brings, so the crystal may be unstable against one.", "The states at the Fermi level are averaged over about 0.1 eV.", "A label such as Sr1 counts that element's sites, in the structure's order."], "structure": {"cell": {"a": 5.726, "c": 20.853}, "sites": [["Sr", "4e", 0, 0, 0.2516], ["Sr", "8g", 0, 0.5, 0.0893], ["Zn", "2a", 0, 0, 0], ["Al", "2b", 0, 0, 0.5]], "relaxed_in": "r²SCAN", "before_relaxation": {"source": "a calculated one from the Alexandria database", "space_group": "I4/mmm", "cell": {"a": 5.729, "c": 20.569}, "sites": [["Sr", "4e", 0, 0, 0.2521], ["Sr", "8g", 0, 0.5, 0.0914], ["Zn", "2a", 0, 0, 0], ["Al", "2b", 0, 0, 0.5]]}}, "values": {"formation_energy_eV_per_atom": null, "cohesive_energy_eV_per_atom": 2.06, "band_gap_eV": 0.0, "states_at_fermi_level_per_eV_per_atom": 0.54, "unenhanced_sommerfeld_coefficient_mJ_per_K2_per_mol_of_atoms": 1.28, "density_g_per_cm3": 3.0, "volume_Å3_per_atom": 42.73, "magnetic_order": "antiferromagnetic", "kind_of_order_is_decided_in_this_method": false, "net_moment_μB_per_formula_unit": 0.0, "dimensions_of_bonding": 3, "is_polar": false, "nearest_neighbours_Å": {"Sr–Al": 3.42, "Sr–Zn": 3.42, "Sr–Sr": 3.73}, "neighbours": {"Sr1": "12 Sr (4 at 4.05, 4 at 4.38 and 4 at 4.43 Å) [cuboctahedron]", "Sr2": "2 Zn at 3.42 Å, 2 Al at 3.42 Å and 9 Sr at 3.73 to 4.43 Å", "Zn": "8 Sr at 3.42 Å [cube]", "Al": "8 Sr at 3.42 Å [cube]"}, "energy_above_hull_meV_per_atom": null}, "notes_on_the_results": {"notes": ["The energy above the hull has no value, since the competing phases weren't searched for spins that no one atom holds, which could lower them too. Nor were the elements, so the formation energy, which such spins could change by much of its size, has no value either.", "The magnetic order is undecided, since the lowest states are too close to rank with confidence. The spin density's absolute value adds up to 2.09 μB per formula unit, and the moments within atomic spheres, without their signs, to 0.09. Before it's relaxed, this state lies 6.3 meV per atom below the one without spin. Another pattern of the spins is too close in energy to rank, so the pattern is in doubt, and with it the bands near the Fermi level. DFT often gives a metal weak moments that the real one lacks, so this one's may not be real."]}, "run_times": {"relaxation_and_ground_state": ["The learned potential PET-MAD, first guess at the structure, which DFT may not use (8 atoms): 13 s on 4 vCPUs (AMD EPYC).", "r²SCAN single point, 7 runs: from 8 s (8 atoms, 100 k-points, light settings) to 33 s (8 atoms, 100 k-points, spin-polarised, light settings) on 4 vCPUs (AMD EPYC), summing to 2.4 min.", "r²SCAN single point (16 atoms, 64 k-points, spin-polarised, light settings): 22 s on 16 vCPUs (AMD EPYC).", "r²SCAN relaxation, 2 runs (8 atoms, 4 steps): 9 s (147 k-points) and 12 s (243 k-points) on 16 vCPUs (AMD EPYC).", "r²SCAN single point, 17 runs: from 8 s (8 atoms, 72 k-points, light settings) to 3.7 min (8 atoms, 243 k-points, spin-polarised) on 4 vCPUs (Intel Xeon), summing to 23 min.", "r²SCAN relaxation (8 atoms, 243 k-points, spin-polarised, 5 steps): 3.1 min on 4 vCPUs (Intel Xeon).", "r²SCAN single point with band energies (8 atoms, 243 k-points, bands at 65 k-points, spin-polarised): 2.7 min on 4 vCPUs (Intel Xeon).", "Together these used 2.3 vCPU-hours."]}}